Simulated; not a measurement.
{"formula": "Ga2AlAsTe3", "space_group": "Cm", "property": "Seebeck coefficient against doping and temperature", "of": {"carriers": "holes"}, "method": {"name": "Boltzmann equation at a constant relaxation time, on r²SCAN's bands with spin–orbit coupling and without rVV10", "program": "The DFT code and BoltzTraP2 26.3.1", "known_error": "In our tests on 18 doped crystals with gaps under 1 eV in r²SCAN, it missed 76 measured coefficients by 24 μV/K in the median, and nine in ten by under 100."}, "notes": ["BoltzTraP2 interpolated the bands from 560 k-points that symmetry leaves distinct, and misses further points near the edges by about 1 meV.", "The undoped values hang on the gap, and the coefficient above all on the assumption that electrons and holes have the same relaxation time. At 300 K they hold only for a perfect crystal, since a real one's defects can outnumber so few carriers.", "Each mass is that of one parabolic band with as many holes and the same conductivity or Seebeck coefficient. Those are of the holes alone, and count the undoped crystal's own among them.", "While one sign of carrier conducts, the coefficient depends on how the relaxation time changes with energy, and not on its length. The second set of values has scattering in proportion to the density of states, which in doped crystals missed measurements by more, nearly always falling short, and sometimes had the wrong sign.", "The highest power factor is sought among the dopings of 10¹⁷ to 10²¹ per cm³ that give the coefficient the carriers' own sign, and leave the Fermi level within 0.5 eV of the gap.", "Doping only moves the Fermi level in the static crystal's bands, which is crude at 10²¹ per cm³. Phonon drag and polarons are left out, and whether the crystal can be so doped or so heated isn't calculated."], "caution": "Some of these results are doubtful; see the notes after them.", "values": {"net_doping_per_cm3": [1e+18, 1e+19, 1e+20, 1e+21], "seebeck_coefficient_microvolt_per_K": {"300 K": [476, 286, 131, 26], "600 K": [109, 374, 203, 50], "900 K": [-108, 95, 237, 70]}, "seebeck_coefficient_with_scattering_by_density_of_states_microvolt_per_K": {"300 K": [372, 187, 68, 22], "600 K": [-27, 286, 140, 42], "900 K": [-141, 12, 182, 61]}, "seebeck_coefficient_by_axis_microvolt_per_K": {"best conducting": {"300 K": [480, 290, 134, 29], "600 K": [332, 388, 208, 54], "900 K": [94, 253, 247, 75]}, "second": {"300 K": [463, 272, 116, 7], "600 K": [-208, 326, 179, 18], "900 K": [-324, -187, 189, 34]}, "third": {"300 K": [436, 251, 121, 25], "600 K": [-406, 233, 206, 41], "900 K": [-349, -299, 174, 60]}}, "conductivity_over_relaxation_time_1e18_per_ohm_m_s": {"300 K": [0.063, 0.61, 5.2, 33], "600 K": [0.12, 0.5, 4.5, 32], "900 K": [0.87, 0.89, 4.1, 30]}, "conductivity_over_relaxation_time_by_axis_1e18_per_ohm_m_s": {"best conducting": {"300 K": [0.15, 1.4, 13, 87], "600 K": [0.22, 1.2, 11, 84], "900 K": [1.4, 1.8, 10, 80]}, "second": {"300 K": [0.036, 0.35, 2.7, 11], "600 K": [0.1, 0.25, 2.1, 9.8], "900 K": [0.93, 0.7, 1.8, 8.8]}, "third": {"300 K": [0.0047, 0.043, 0.28, 2.5], "600 K": [0.034, 0.035, 0.27, 2.2], "900 K": [0.32, 0.21, 0.27, 1.9]}}, "undoped_seebeck_coefficient_microvolt_per_K": {"300 K": -227, "600 K": -158, "900 K": -132}, "undoped_seebeck_coefficient_with_scattering_by_density_of_states_microvolt_per_K": {"300 K": -376, "600 K": -227, "900 K": -156}, "undoped_seebeck_coefficient_by_axis_microvolt_per_K": {"best conducting": {"300 K": 241, "600 K": 113, "900 K": 69}, "second": {"300 K": -579, "600 K": -398, "900 K": -334}, "third": {"300 K": -757, "600 K": -458, "900 K": -351}}, "undoped_conductivity_over_relaxation_time_1e18_per_ohm_m_s": {"300 K": 0.00061, "600 K": 0.12, "900 K": 0.89}, "undoped_conductivity_over_relaxation_time_by_axis_1e18_per_ohm_m_s": {"best conducting": {"300 K": 0.00085, "600 K": 0.17, "900 K": 1.4}, "second": {"300 K": 0.00066, "600 K": 0.13, "900 K": 0.98}, "third": {"300 K": 0.00031, "600 K": 0.053, "900 K": 0.34}}, "undoped_carriers_of_each_sign_per_cm3": {"300 K": 3500000000000000.0, "600 K": 8.5e+17, "900 K": 7.4e+18}, "fermi_level_below_the_valence_band_top_eV": {"300 K": [-0.07, -0.01, 0.08, 0.29], "600 K": [-0.2, -0.09, 0.04, 0.29], "900 K": [-0.22, -0.18, -0.01, 0.28]}, "conductivity_mass_in_electron_masses": {"300 K": [0.45, 0.46, 0.54, 0.84], "600 K": [0.57, 0.58, 0.62, 0.88], "900 K": [0.67, 0.67, 0.7, 0.94]}, "seebeck_mass_in_electron_masses": {"300 K": [0.87, 0.91, 1.1, 0.88], "600 K": [1.0, 1.0, 1.1, 0.85], "900 K": [1.0, 1.0, 1.0, 0.81]}, "highest_power_factor_over_relaxation_time_1e10_W_per_m_K2_s": {"300 K": 8.8, "600 K": 20, "900 K": 28}, "doping_at_that_power_factor_per_cm3": {"300 K": 1e+20, "600 K": 2e+20, "900 K": 3e+20}, "seebeck_coefficient_at_that_power_factor_microvolt_per_K": {"300 K": 131, "600 K": 158, "900 K": 165}, "gap_of_these_bands_eV": 0.42}, "structure": {"cell": {"a": 13.682, "b": 4.105, "c": 7.17, "beta": 99.07}, "sites": [["Ga", "2a", 0, 0, 0], ["Ga", "2a", 0.2523, 0, 0.7583], ["Al", "2a", 0.4989, 0, 0.5317], ["As", "2a", 0.0681, 0, 0.7024], ["Te", "2a", 0.311, 0, 0.4396], ["Te", "2a", 0.5772, 0, 0.2088], ["Te", "2a", 0.8075, 0, 0.9878]], "relaxed_in": "r²SCAN+rVV10", "starting_structure": "a calculated one, made by putting other elements into a structure from the Materials Project or the Crystallography Open Database and relaxing it with the learned potential PET-OMat"}, "ground_state": {"method": "r²SCAN+rVV10", "program": "dft", "energy_above_hull_meV_per_atom": 23, "magnetic_order": "none"}, "notes_on_the_results": {"notes": ["The undoped crystal's own electrons and holes change the coefficient by 10 μV/K or more up to 10¹⁹ per cm³ at 600 K and up to 10¹⁹ at 900 K, and the second set's often at heavier doping and lower temperature too. Those values, of which some even have their sign reversed, hang on the gap, and on giving electrons and holes the same relaxation time. r²SCAN usually makes a gap too narrow. HSE06 gives these bands a gap of 0.75 eV.", "The bands have a gap of 0.42 eV, against a gap of 0.49 eV without spin–orbit coupling.", "Within 0.3 eV of their top, the valence bands have maxima at Γ (one valley).", "The values without an axis are for grains of all orientations side by side. In so low a symmetry the axes are the conductivity's principal ones, which are found anew at each doping and temperature. It can conduct under 5% as well along the third as it does at best, so the coefficient there is of little use, and a few carriers of the other sign can set it.", "The remaining notes are on the crystal's structure and ground state.", "In r²SCAN+rVV10, a gap as narrow as this crystal's is often half the real one, or less."]}, "run_times": {"this_property": ["r²SCAN single point, 2 runs (7 atoms): 10 s (60 k-points) and 20 s (192 k-points) on 4 vCPUs (Intel Xeon 6975P-C).", "r²SCAN single point with band energies, 2 runs (7 atoms, 128 k-points): 17 s (bands at 38 k-points) and 35 s (bands at 180 k-points) on 4 vCPUs.", "r²SCAN+SOC single point with band energies, 4 runs (7 atoms, 96 k-points): from 16 s (bands at 87 k-points) to 36 s (bands at 261 k-points) on 16 vCPUs, summing to 1.8 min.", "BoltzTraP2, band interpolation and Boltzmann transport (7 atoms, 12 bands, 560 irreducible k-points): 26 s on 4 vCPUs (Intel Xeon).", "BoltzTraP2, band interpolation and search for valleys (7 atoms, 12 bands, 560 irreducible k-points): 22 s on 4 vCPUs (Intel Xeon).", "Together these used 37 vCPU-minutes."]}}